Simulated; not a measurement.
{"molecule": "Si(NCO)4", "what": "The cross section and rate for the ionisation of tetrakis(isocyanato)silane by electrons, with its polarisability, in the gas", "formula": "C4N4O4Si", "ligands": {"NCO": "isocyanato"}, "about": "Each species is calculated as one molecule in vacuum, in its lowest form found. Molecules are chosen to fill series, and some have never been made.", "series": ["The ions of M(NCO)4, in the gas", "The ions of SiX4, in the gas", "The ions of SiH₄₋ₙ(NCO)ₙ, in the gas", "The ions of SiMe₄₋ₙ(NCO)ₙ, in the gas", "The ions of SiF₄₋ₙ(NCO)ₙ, in the gas", "The ions of SiCl₄₋ₙ(NCO)ₙ, in the gas", "The ions of Si(NCO)ₙ, in the gas"], "method": {"structure": "The lowest form found of the neutral, a singlet, from starts that the learned potential OrbMol-v2 proposed. It was relaxed in ωB97X-D3(BJ), in PySCF.", "cross_section": "The binary-encounter-Bethe (BEB) model of Kim and Rudd (Phys. Rev. A 50, 3954), a formula with no fitted constant, on the binding and kinetic energies of Hartree–Fock orbitals from PySCF 2.15.1. Those are in def2-TZVP. The level with the largest share (100%) of the orbital that ωB97X-D3(BJ)'s ion lacks is moved to ωB97M-V's vertical ionisation energy, as is any that lies above that, and the others keep Hartree–Fock's energies, which are often too deep. The rates depend strongly on those levels, so they're rougher than the peak. It's the total over all the ions that a collision gives, but leaves out excitation followed by autoionisation. Orbitals of like energies are listed together. Atoms beyond Ne have that basis uncontracted, and SBKJC core potentials, after Huo and Kim (Chem. Phys. Lett. 319, 576). Ionisation from those cores is left out.", "on_G₀W₀'s_levels": "The same sum, on ωB97X-D3(BJ)'s orbitals in that basis, with their binding energies from PySCF's G₀W₀ (density-fitted, by analytic continuation), and with no level moved. Each estimates a band of the photoelectron spectrum, without spin–orbit coupling, though beyond about 20 eV a real band often breaks up into satellites. Levels that DFT puts deeper than 40 eV only keep DFT's energies, and are marked so. A level's make-up is Löwdin's, in the free atoms' orbitals.", "dipole_and_polarisability": "ωB97M-V without its VV10 term, in PySCF, with all electrons in x2c-TZVPPall and diffuse functions. The polarisability is the electronic part alone, from the dipole in small static fields."}, "checks_against_measurements": ["On 13 measured peak cross sections of main-group molecules (etchants, CO2 and halides of Si, Ga, Ge and Sn), BEB on Hartree–Fock's levels is off by a mean of 1.54 Å² (20.6%), and it misses the limits that were set beforehand (20% in values, 50% in their differences, and 85% of those with the right sign). Its mean signed error is -9.8%, and its largest is 3.71 Å². Its differences between related molecules are 38% off, and 10 of the 11 that are clearly not zero have the right sign. On those 13, BEB on G₀W₀'s levels is off by 22.7%, and misses the limits too. On 7 more (alcohols, oxides of nitrogen and C2H2), which are too few to judge, the two are off by 12.5% and 20.6%, or 16.1% and 19.5% with a rough value for SiMe4.", "The rates, and the cross sections away from the peak, aren't checked.", "On 240 measured photoelectron bands up to 20 eV, of 50 small closed-shell molecules with no metal (matched in order), G₀W₀ is off by a mean of 0.24 eV (1.6%) and at most 1.0 eV, which passes the limit of 3% that was set beforehand. On 58 measured first bands of closed shells, many with heavy atoms, G₀W₀ is off by a mean of 0.15 eV (1.3%) and at most 0.5 eV, which passes the limit of 3% that was set beforehand. Radicals' aren't checked.", "On 16 measured polarisabilities (of hydrides, halides, three metallocenes and OsO4), ωB97M-V is off by a mean of 0.31 Å³ (3.6%), which passes the limit of 6% that was set beforehand, as do its trends. It had no case like this one, so this counts as unchecked."], "vertical_ionisation_energy_eV": {"ωB97M-V": 11.33, "PBE0-D3(BJ)": 10.76, "r²SCAN-D4": 10.3, "B2GP-PLYP-D3(BJ)": 11.27, "CCSD(T)": 11.45}, "Hartree–Fock_orbitals_[binding_eV,kinetic_eV,electrons]": [[12.6, 53.1, 6, "moved to the ionisation energy"], [13.7, 50.4, 6], [13.9, 50.3, 4], [18.4, 46.6, 16], [20.3, 67.5, 8], [22.1, 53.6, 6], [25.8, 38.9, 2], [34.8, 59.9, 6], [35.5, 55.2, 2], [40.6, 75.1, 8], [311.2, 436.0, 8], [424.6, 601.6, 8], [561.5, 794.4, 8]], "BEB_cross_section_Å²": {"12 eV": 0.14, "15 eV": 1.09, "20 eV": 3.49, "30 eV": 8.97, "50 eV": 14.7, "70 eV": 16.8, "100 eV": 17.4, "200 eV": 15.0, "500 eV": 9.39, "1000 eV": 5.85}, "its_peak": {"eV": 96, "Å²": 17.4}, "BEB_rate_coefficient_for_Maxwellian_electrons_m³_per_s": {"kT = 2 eV": {"value": 1.5e-16, "with_the_methods'_highest_and_lowest_ionisation_energies": [1.4e-16, 2.5e-16]}, "kT = 3 eV": {"value": 1.6e-15, "with_the_methods'_highest_and_lowest_ionisation_energies": [1.6e-15, 2.2e-15]}, "kT = 5 eV": {"value": 1.3e-14, "with_the_methods'_highest_and_lowest_ionisation_energies": [1.3e-14, 1.6e-14]}, "kT = 10 eV": {"value": 8.7e-14, "with_the_methods'_highest_and_lowest_ionisation_energies": [8.7e-14, 9.6e-14]}}, "on_G₀W₀'s_levels": {"G₀W₀_levels_[binding_eV,kinetic_eV,electrons,make-up]": [[11.6, 56.4, 6, "59% N 2p, 38% O 2p"], [12.6, 53.2, 6, "56% N 2p, 41% O 2p"], [12.8, 53.1, 4, "52% N 2p, 41% O 2p"], [16.6, 47.3, 12, "40% O 2p, 36% C 2p"], [16.8, 44.9, 4, "37% C 2p, 36% O 2p"], [17.9, 70.0, 8, "65% O 2p, 20% O 2s"], [19.6, 51.7, 6, "55% N 2p"], [23.1, 38.4, 2, "65% N 2p, 20% Si 3s"], [29.8, 60.1, 8, "47% N 2s, 26% C 2p"], [34.7, 76.3, 8, "55% O 2s"], [284.2, 435.2, 8, "99% C 1s", "DFT's"], [393.2, 601.1, 8, "99% N 1s", "DFT's"], [524.8, 793.7, 8, "100% O 1s", "DFT's"]], "BEB_cross_section_Å²": {"12 eV": 0.0666, "15 eV": 1.31, "20 eV": 4.5, "30 eV": 10.8, "50 eV": 17.1, "70 eV": 19.3, "100 eV": 19.7, "200 eV": 16.8, "500 eV": 10.5, "1000 eV": 6.49}, "its_peak": {"eV": 92, "Å²": 19.8}, "BEB_rate_coefficient_for_Maxwellian_electrons_m³_per_s": {"kT = 2 eV": 1.7e-16, "kT = 3 eV": 1.9e-15, "kT = 5 eV": 1.6e-14, "kT = 10 eV": 1e-13}, "agreement": "Its first level, at 11.63 eV, is 3% above ωB97M-V's vertical ionisation energy. Its peak is 14% above that on Hartree–Fock's levels, and its rate at kT = 3 eV is 20% above theirs."}, "in_ωB97M-V": {"dipole_moment_D": 0.06, "mean_polarisability_Å³": 15.8}, "atoms_in_ωB97X-D3(BJ)_Å": "Si 0.000 0.000 0.000; O -2.684 -2.899 0.613; C -1.821 -2.122 0.516; N -0.912 -1.346 0.444; O 3.954 -0.194 0.610; C 2.805 -0.261 0.429; N 1.627 -0.366 0.242; O -1.076 2.724 2.733; C -0.763 2.023 1.857; N -0.440 1.332 0.935; O -0.051 0.602 -3.959; C -0.147 0.482 -2.804; N -0.277 0.374 -1.619", "run_times": ["ωB97X-D3(BJ) relaxations of a neutral species, with its vibrations, and its single points in four functionals and with spin–orbit coupling, and its ions at that structure, its Hartree–Fock orbitals and its dipole in small fields, in PySCF (13 atoms): 1,075 s on 16 vCPUs (AMD EPYC).", "ωB97X-D3(BJ) single points of a neutral and its cation, with the neutral's Hartree–Fock orbitals and G0W0 levels, in PySCF (13 atoms): 821 s on 16 vCPUs (AMD EPYC)."]}